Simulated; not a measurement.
{"material": "amorphous Al₀.₇Zn₀.₃O₁.₃₅ on 4H-SiC", "family": "amorphous insulators on GaN and silicon carbide", "design": {"channel": "4H-SiC", "host": "Al", "guest": "Zn", "share": 0.3, "nitrogen": 0}, "what": "one periodic stack of amorphous Al₀.₇Zn₀.₃O₁.₃₅ and 4H-SiC(0001), with two interfaces", "formula": "Al36Zn15C120H24O81Si120", "method": "Quenched from the melt with the learned potential PET-MAD, and partly relaxed in r²SCAN with the channel's inner planes held. The barriers use this stack's line-up, HSE06 edges for the channel, and dielectric-dependent PBE0 edges for the vibrating glass. The channel is two mirrored halves, whose backs are capped with hydrogen and face each other across a gap.", "check_against_measurements": {"summary": "Barriers for holes were compared with 18 photoemission values from three groups, mostly of simple oxides on GaN. A change of insulator within one group's values was 0.63 eV off, against 1.03 eV for predicting no change, but among the metal oxides alone it was hardly better than predicting no change. Barriers for electrons failed the same check (1.6 eV off, no better than no change), and oxynitrides, the interface's own dipole and the other properties are unchecked.", "properties": {"barrier for holes": {"bar": "missed, with an error in a change of 0.63 eV, where 0.5 was allowed and predicting no change gives 1.03", "least_change_taken_as_resolved": "0.65 eV"}}, "failed": {"barrier for electrons": "an error in a change of 1.63 eV, against a bar of 0.50 and 1.60 for predicting no change"}}, "known_limit": "Against 12 measured cases on GaN and SiC, ten of this method's conduction edges were within about 0.8 eV, as often high as low. MgO's was about 3 eV too low, and that of an oxide of Al and Ti 1.5 eV too high. So a change in the barrier for electrons between insulators was no better than predicting none.", "caveats": ["By our own rule, a cell is partly crystallised if its cations' strongest Bragg peak is over half a perfect crystal's. Glassy ones have 0.15 to 0.4 of it, and some lie between.", "The hybrid's gaps of these glasses can miss those of real films by about 2 eV either way. Silica's is 9.9 eV against a measured 8.9 (Afanas'ev and Stesmans, 2000), and MgO's barriers on GaN are 2.3 eV for holes and 0.1 for electrons, against a measured 1.2 and 2.8 (Supardan and colleagues, 2019)."], "against_photoemission": "This very pair wasn't compared. In the check's Al₂O₃ on 4H-SiC, the insulator's conduction edge over the channel's valence edge is 0.82 eV below one group's measured value, and the barrier for holes is 0.71 eV above one group's measured value. This design may miss by another amount.", "quench_ps": 13.8, "partly_crystallised": false, "strongest_bragg_peak_of_the_cations": 0.193, "barriers_ev": {"electrons": -0.554, "holes": 3.468}, "r2scan_gap_at_one_k_point_ev": 1.407, "largest_force_left_ev_angstrom": 0.042, "structure_from_learned_potential": {"lattice_angstrom": [[9.228, 5.328, 0.0], [-9.228, 5.328, 0.0], [0.0, 0.0, 47.277]], "sites_fractional": [["Si", 0.0052, 0.5069, 0.5801], ["Si", 0.1689, 0.8334, 0.5812], ["Si", 0.004, 0.0075, 0.5793], ["Si", 0.1684, 0.3398, 0.5772], ["Si", 0.3329, 0.6693, 0.58], ["Si", 0.3304, 0.1695, 0.5802], ["Si", 0.5055, 0.5084, 0.5794], ["Si", 0.6735, 0.8428, 0.5799], ["Si", 0.4981, 0.0048, 0.5804], ["Si", 0.6705, 0.3361, 0.5797], ["Si", 0.834, 0.6734, 0.5794], ["Si", 0.8356, 0.1747, 0.5787], ["C", 0.1688, 0.6704, 0.5658], ["C", 0.3318, 0.0026, 0.5669], ["C", 0.1671, 0.1716, 0.5654], ["C", 0.3371, 0.5051, 0.5661], ["C", 0.5026, 0.8376, 0.5679], ["C", 0.5017, 0.3372, 0.5676], ["C", 0.6695, 0.6745, 0.5658], ["C", 0.8369, 0.007, 0.5663], ["C", 0.667, 0.1683, 0.5661], ["C", 0.8369, 0.5062, 0.5671], ["C", 0.0038, 0.839, 0.5675], ["C", 0.001, 0.3395, 0.5657], ["Si", 0.1668, 0.6673, 0.5264], ["Si", 0.3327, 0.0002, 0.5269], ["Si", 0.1666, 0.167, 0.526], ["Si", 0.3342, 0.5011, 0.5262], ["Si", 0.5004, 0.834, 0.527], ["Si", 0.5001, 0.3338, 0.527], ["Si", 0.6669, 0.668, 0.5262], ["Si", 0.8337, 0.0009, 0.5263], ["Si", 0.6663, 0.1666, 0.5264], ["Si", 0.8342, 0.5012, 0.5268], ["Si", 0.0011, 0.8344, 0.5269], ["Si", 0.9998, 0.3345, 0.526], ["C", 0.1667, 0.5, 0.5132], ["C", 0.3333, 0.8333, 0.5132], ["C", 0.1667, 1.0, 0.5132], ["C", 0.3333, 0.3333, 0.5132], ["C", 0.5, 0.6667, 0.5132], ["C", 0.5, 0.1667, 0.5132], ["C", 0.6667, 0.5, 0.5132], ["C", 0.8333, 0.8333, 0.5132], ["C", 0.6667, 1.0, 0.5132], ["C", 0.8333, 0.3333, 0.5132], ["C", 0.0, 0.6667, 0.5132], ["C", 0.0, 0.1667, 0.5132], ["Si", 0.1667, 0.5, 0.4731], ["Si", 0.3333, 0.8333, 0.4731], ["Si", 0.1667, 1.0, 0.4731], ["Si", 0.3333, 0.3333, 0.4731], ["Si", 0.5, 0.6667, 0.4731], ["Si", 0.5, 0.1667, 0.4731], ["Si", 0.6667, 0.5, 0.4731], ["Si", 0.8333, 0.8333, 0.4731], ["Si", 0.6667, 1.0, 0.4731], ["Si", 0.8333, 0.3333, 0.4731], ["Si", 0.0, 0.6667, 0.4731], ["Si", 0.0, 0.1667, 0.4731], ["C", 0.1667, 0.6667, 0.4598], ["C", 0.3333, 0.0, 0.4598], ["C", 0.1667, 0.1667, 0.4598], ["C", 0.3333, 0.5, 0.4598], ["C", 0.5, 0.8333, 0.4598], ["C", 0.5, 0.3333, 0.4598], ["C", 0.6667, 0.6667, 0.4598], ["C", 0.8333, 0.0, 0.4598], ["C", 0.6667, 0.1667, 0.4598], ["C", 0.8333, 0.5, 0.4598], ["C", 0.0, 0.8333, 0.4598], ["C", 0.0, 0.3333, 0.4598], ["Si", 0.1667, 0.6667, 0.4199], ["Si", 0.3333, 0.0, 0.4199], ["Si", 0.1667, 0.1667, 0.4199], ["Si", 0.3333, 0.5, 0.4199], ["Si", 0.5, 0.8333, 0.4199], ["Si", 0.5, 0.3333, 0.4199], ["Si", 0.6667, 0.6667, 0.4199], ["Si", 0.8333, 0.0, 0.4199], ["Si", 0.6667, 0.1667, 0.4199], ["Si", 0.8333, 0.5, 0.4199], ["Si", 0.0, 0.8333, 0.4199], ["Si", 0.0, 0.3333, 0.4199], ["C", 1.0, 0.5, 0.4067], ["C", 0.1667, 0.8333, 0.4067], ["C", 0.0, 0.0, 0.4067], ["C", 0.1667, 0.3333, 0.4067], ["C", 0.3333, 0.6667, 0.4067], ["C", 0.3333, 0.1667, 0.4067], ["C", 0.5, 0.5, 0.4067], ["C", 0.6667, 0.8333, 0.4067], ["C", 0.5, 1.0, 0.4067], ["C", 0.6667, 0.3333, 0.4067], ["C", 0.8333, 0.6667, 0.4067], ["C", 0.8333, 0.1667, 0.4067], ["Si", 1.0, 0.5, 0.3666], ["Si", 0.1667, 0.8333, 0.3666], ["Si", 0.0, 0.0, 0.3666], ["Si", 0.1667, 0.3333, 0.3666], ["Si", 0.3333, 0.6667, 0.3666], ["Si", 0.3333, 0.1667, 0.3666], ["Si", 0.5, 0.5, 0.3666], ["Si", 0.6667, 0.8333, 0.3666], ["Si", 0.5, 1.0, 0.3666], ["Si", 0.6667, 0.3333, 0.3666], ["Si", 0.8333, 0.6667, 0.3666], ["Si", 0.8333, 0.1667, 0.3666], ["C", 0.1667, 0.6667, 0.3533], ["C", 0.3333, 0.0, 0.3533], ["C", 0.1667, 0.1667, 0.3533], ["C", 0.3333, 0.5, 0.3533], ["C", 0.5, 0.8333, 0.3533], ["C", 0.5, 0.3333, 0.3533], ["C", 0.6667, 0.6667, 0.3533], ["C", 0.8333, 0.0, 0.3533], ["C", 0.6667, 0.1667, 0.3533], ["C", 0.8333, 0.5, 0.3533], ["C", 0.0, 0.8333, 0.3533], ["C", 0.0, 0.3333, 0.3533], ["H", 0.1667, 0.6667, 0.3306], ["H", 0.3333, 0.0, 0.3306], ["H", 0.1667, 0.1667, 0.3306], ["H", 0.3333, 0.5, 0.3306], ["H", 0.5, 0.8333, 0.3306], ["H", 0.5, 0.3333, 0.3306], ["H", 0.6667, 0.6667, 0.3306], ["H", 0.8333, 0.0, 0.3306], ["H", 0.6667, 0.1667, 0.3306], ["H", 0.8333, 0.5, 0.3306], ["H", 0.0, 0.8333, 0.3306], ["H", 0.0, 0.3333, 0.3306], ["Si", 0.9982, 0.5014, 0.9983], ["Si", 0.1687, 0.836, 0.9993], ["Si", 0.0038, 0.9995, 1.0], ["Si", 0.1674, 0.3315, 0.9996], ["Si", 0.3336, 0.6641, 0.9992], ["Si", 0.3418, 0.1679, 0.9987], ["Si", 0.5048, 0.4971, 0.9987], ["Si", 0.6642, 0.8334, 0.9995], ["Si", 0.4996, 0.9955, 0.0001], ["Si", 0.6709, 0.3327, 0.0015], ["Si", 0.8354, 0.6674, 1.0], ["Si", 0.8323, 0.1656, 0.9999], ["C", 0.1667, 0.6664, 0.0121], ["C", 0.3358, 0.0001, 0.0131], ["C", 0.1715, 0.1659, 0.0127], ["C", 0.3357, 0.4977, 0.0122], ["C", 0.4993, 0.8311, 0.0139], ["C", 0.5037, 0.3328, 0.0137], ["C", 0.6682, 0.6679, 0.0125], ["C", 0.8352, 0.0002, 0.0126], ["C", 0.6671, 0.1636, 0.0134], ["C", 0.8344, 0.5012, 0.0138], ["C", 0.0012, 0.8333, 0.0133], ["C", 0.9995, 0.3337, 0.0125], ["Si", 0.1666, 0.6665, 0.0525], ["Si", 0.3337, 0.0001, 0.053], ["Si", 0.1679, 0.1665, 0.0528], ["Si", 0.3339, 0.4996, 0.0526], ["Si", 0.4996, 0.8327, 0.0533], ["Si", 0.5002, 0.3333, 0.0532], ["Si", 0.6666, 0.6668, 0.0528], ["Si", 0.8337, 0.0002, 0.0529], ["Si", 0.6667, 0.1659, 0.0534], ["Si", 0.8338, 0.5005, 0.0533], ["Si", 0.0003, 0.8334, 0.0532], ["Si", 0.9999, 0.3337, 0.0528], ["C", 0.1667, 0.5, 0.0665], ["C", 0.3333, 0.8333, 0.0665], ["C", 0.1667, 1.0, 0.0665], ["C", 0.3333, 0.3333, 0.0665], ["C", 0.5, 0.6667, 0.0665], ["C", 0.5, 0.1667, 0.0665], ["C", 0.6667, 0.5, 0.0665], ["C", 0.8333, 0.8333, 0.0665], ["C", 0.6667, 1.0, 0.0665], ["C", 0.8333, 0.3333, 0.0665], ["C", 0.0, 0.6667, 0.0665], ["C", 0.0, 0.1667, 0.0665], ["Si", 0.1667, 0.5, 0.1065], ["Si", 0.3333, 0.8333, 0.1065], ["Si", 0.1667, 1.0, 0.1065], ["Si", 0.3333, 0.3333, 0.1065], ["Si", 0.5, 0.6667, 0.1065], ["Si", 0.5, 0.1667, 0.1065], ["Si", 0.6667, 0.5, 0.1065], ["Si", 0.8333, 0.8333, 0.1065], ["Si", 0.6667, 1.0, 0.1065], ["Si", 0.8333, 0.3333, 0.1065], ["Si", 0.0, 0.6667, 0.1065], ["Si", 0.0, 0.1667, 0.1065], ["C", 0.1667, 0.6667, 0.1199], ["C", 0.3333, 0.0, 0.1199], ["C", 0.1667, 0.1667, 0.1199], ["C", 0.3333, 0.5, 0.1199], ["C", 0.5, 0.8333, 0.1199], ["C", 0.5, 0.3333, 0.1199], ["C", 0.6667, 0.6667, 0.1199], ["C", 0.8333, 0.0, 0.1199], ["C", 0.6667, 0.1667, 0.1199], ["C", 0.8333, 0.5, 0.1199], ["C", 0.0, 0.8333, 0.1199], ["C", 0.0, 0.3333, 0.1199], ["Si", 0.1667, 0.6667, 0.1598], ["Si", 0.3333, 0.0, 0.1598], ["Si", 0.1667, 0.1667, 0.1598], ["Si", 0.3333, 0.5, 0.1598], ["Si", 0.5, 0.8333, 0.1598], ["Si", 0.5, 0.3333, 0.1598], ["Si", 0.6667, 0.6667, 0.1598], ["Si", 0.8333, 0.0, 0.1598], ["Si", 0.6667, 0.1667, 0.1598], ["Si", 0.8333, 0.5, 0.1598], ["Si", 0.0, 0.8333, 0.1598], ["Si", 0.0, 0.3333, 0.1598], ["C", 1.0, 0.5, 0.173], ["C", 0.1667, 0.8333, 0.173], ["C", 0.0, 0.0, 0.173], ["C", 0.1667, 0.3333, 0.173], ["C", 0.3333, 0.6667, 0.173], ["C", 0.3333, 0.1667, 0.173], ["C", 0.5, 0.5, 0.173], ["C", 0.6667, 0.8333, 0.173], ["C", 0.5, 1.0, 0.173], ["C", 0.6667, 0.3333, 0.173], ["C", 0.8333, 0.6667, 0.173], ["C", 0.8333, 0.1667, 0.173], ["Si", 1.0, 0.5, 0.213], ["Si", 0.1667, 0.8333, 0.213], ["Si", 0.0, 0.0, 0.213], ["Si", 0.1667, 0.3333, 0.213], ["Si", 0.3333, 0.6667, 0.213], ["Si", 0.3333, 0.1667, 0.213], ["Si", 0.5, 0.5, 0.213], ["Si", 0.6667, 0.8333, 0.213], ["Si", 0.5, 1.0, 0.213], ["Si", 0.6667, 0.3333, 0.213], ["Si", 0.8333, 0.6667, 0.213], ["Si", 0.8333, 0.1667, 0.213], ["C", 0.1667, 0.6667, 0.2264], ["C", 0.3333, 0.0, 0.2264], ["C", 0.1667, 0.1667, 0.2264], ["C", 0.3333, 0.5, 0.2264], ["C", 0.5, 0.8333, 0.2264], ["C", 0.5, 0.3333, 0.2264], ["C", 0.6667, 0.6667, 0.2264], ["C", 0.8333, 0.0, 0.2264], ["C", 0.6667, 0.1667, 0.2264], ["C", 0.8333, 0.5, 0.2264], ["C", 0.0, 0.8333, 0.2264], ["C", 0.0, 0.3333, 0.2264], ["H", 0.1667, 0.6667, 0.249], ["H", 0.3333, 0.0, 0.249], ["H", 0.1667, 0.1667, 0.249], ["H", 0.3333, 0.5, 0.249], ["H", 0.5, 0.8333, 0.249], ["H", 0.5, 0.3333, 0.249], ["H", 0.6667, 0.6667, 0.249], ["H", 0.8333, 0.0, 0.249], ["H", 0.6667, 0.1667, 0.249], ["H", 0.8333, 0.5, 0.249], ["H", 0.0, 0.8333, 0.249], ["H", 0.0, 0.3333, 0.249], ["Zn", 0.5786, 0.9322, 0.8263], ["O", 0.0978, 0.757, 0.6686], ["O", 0.1899, 0.2043, 0.8285], ["O", 0.5197, 0.5372, 0.6138], ["Al", 0.0557, 0.8625, 0.7702], ["O", 0.8091, 0.0338, 0.7219], ["Al", 0.4305, 0.2815, 0.6724], ["O", 0.6175, 0.6984, 0.7388], ["O", 0.7404, 0.6402, 0.8724], ["O", 0.5223, 0.4846, 0.9647], ["Al", 0.1958, 0.9438, 0.6837], ["Zn", 0.0495, 0.6914, 0.7121], ["Zn", 0.9455, 0.7352, 0.6452], ["O", 0.8174, 0.6841, 0.6136], ["Zn", 0.1884, 0.6713, 0.9201], ["O", 0.9792, 0.5042, 0.9643], ["O", 0.3172, 0.6587, 0.6143], ["O", 0.4176, 0.4973, 0.8363], ["Zn", 0.2294, 0.1833, 0.9166], ["Al", 0.7022, 0.0543, 0.6925], ["O", 0.0475, 0.188, 0.9158], ["O", 0.4137, 0.3566, 0.9141], ["O", 0.1649, 0.3418, 0.6123], ["O", 0.6245, 0.1008, 0.6624], ["O", 0.1701, 0.8585, 0.9653], ["O", 0.3819, 0.8074, 0.82], ["Zn", 0.9402, 0.2176, 0.7398], ["O", 0.97, 0.7544, 0.7408], ["Al", 0.0476, 0.862, 0.938], ["O", 0.4675, 0.8816, 0.7571], ["Al", 0.8137, 0.1403, 0.792], ["O", 0.1479, 0.3122, 0.9656], ["Al", 0.9859, 0.1029, 0.6864], ["O", 0.8845, 0.8399, 0.9199], ["O", 0.5553, 0.8882, 0.7058], ["Al", 0.0939, 0.1448, 0.7957], ["O", 0.6593, 0.423, 0.7548], ["O", 0.081, 0.0133, 0.6812], ["O", 0.2527, 0.9025, 0.7152], ["O", 0.6488, 0.8345, 0.965], ["O", 0.8608, 0.3133, 0.9157], ["Al", 0.6404, 0.8842, 0.7413], ["O", 0.8306, 0.1617, 0.9636], ["O", 0.6148, 0.3563, 0.6636], ["O", 0.7012, 0.4776, 0.9242], ["O", 0.1774, 0.4942, 0.9065], ["O", 0.1692, 0.5091, 0.659], ["Al", 0.1745, 0.1954, 0.6329], ["O", 0.0482, 0.5023, 0.7122], ["Al", 0.4693, 0.5357, 0.725], ["Al", 0.0166, 0.3249, 0.8993], ["Al", 0.6556, 0.6887, 0.635], ["O", 0.4881, 0.0098, 0.6142], ["O", 0.2274, 0.8592, 0.7728], ["Al", 0.8551, 0.0374, 0.633], ["O", 0.6563, 0.8047, 0.8256], ["O", 0.0229, 0.5055, 0.615], ["Al", 0.6767, 0.2694, 0.7445], ["O", 0.4557, 0.2802, 0.8015], ["Al", 0.3612, 0.9636, 0.7449], ["O", 0.2116, 0.0004, 0.9205], ["Al", 0.0203, 0.36, 0.6367], ["Al", 0.4466, 0.7436, 0.6831], ["Al", 0.384, 0.3186, 0.8322], ["Al", 0.8757, 0.8087, 0.8845], ["Zn", 0.3515, 0.5107, 0.6387], ["O", 0.9629, 0.9521, 0.8621], ["O", 0.0012, 0.2626, 0.8644], ["Al", 0.3744, 0.0104, 0.9379], ["O", 0.3727, 0.177, 0.9642], ["Al", 0.4736, 0.3119, 0.7654], ["O", 0.7961, 0.2439, 0.7654], ["Al", 0.1668, 0.456, 0.6954], ["Al", 0.4824, 0.8029, 0.9441], ["Al", 0.016, 0.1243, 0.8504], ["Zn", 0.6075, 0.6402, 0.8483], ["Al", 0.8005, 0.8784, 0.802], ["O", 0.738, 0.958, 0.7758], ["O", 0.6847, 0.3284, 0.6131], ["O", 0.045, 0.2587, 0.777], ["O", 0.7047, 0.8616, 0.6158], ["Zn", 0.7723, 0.6406, 0.7514], ["O", 0.362, 0.0858, 0.6681], ["O", 0.0263, 0.2011, 0.6521], ["O", 0.8853, 0.7889, 0.7894], ["O", 0.2666, 0.5954, 0.7844], ["Zn", 0.3453, 0.6106, 0.8229], ["O", 0.8254, 0.532, 0.703], ["Al", 0.8751, 0.4039, 0.6964], ["O", 0.8455, 0.6728, 0.9649], ["O", 0.1329, 0.0491, 0.7726], ["Zn", 0.2264, 0.4239, 0.7679], ["O", 0.4784, 0.1572, 0.7484], ["O", 0.5111, 0.4373, 0.7002], ["O", 0.7375, 0.2377, 0.7111], ["O", 0.3578, 0.8146, 0.6615], ["O", 0.5159, 0.6745, 0.6587], ["O", 0.1636, 0.8087, 0.6157], ["O", 0.4998, 0.9858, 0.9652], ["O", 0.8795, 0.3544, 0.6609], ["Zn", 0.5895, 0.2337, 0.8283], ["Zn", 0.607, 0.4296, 0.8883], ["Al", 0.8766, 0.5511, 0.941], ["O", 0.5133, 0.3091, 0.855], ["Al", 0.7035, 0.2754, 0.6459], ["O", 0.3817, 0.4027, 0.7524], ["O", 0.3479, 0.5813, 0.7069], ["O", 0.5415, 0.1756, 0.9253], ["O", 0.6856, 0.1329, 0.8181], ["O", 0.3024, 0.1662, 0.6139], ["Al", 0.5283, 0.3385, 0.9434], ["Al", 0.1993, 0.6889, 0.6389], ["Al", 0.447, 0.9966, 0.6497], ["O", 0.3714, 0.8516, 0.9226], ["Zn", 0.3571, 0.5085, 0.9192], ["O", 0.3064, 0.3202, 0.6578], ["O", 0.0169, 0.6908, 0.9204], ["O", 0.806, 0.0034, 0.6693], ["O", 0.3404, 0.6666, 0.965], ["O", 0.0731, 0.2708, 0.7066], ["Al", 0.7191, 0.2251, 0.9397], ["O", 0.0052, 0.0279, 0.6148], ["O", 0.5258, 0.6964, 0.9199], ["Zn", 0.6909, 0.6997, 0.9395], ["O", 0.004, 0.0062, 0.9647], ["Al", 0.9956, 0.1604, 0.9509], ["O", 0.9188, 0.0676, 0.8145], ["Al", 0.6851, 0.5209, 0.6834], ["Al", 0.3323, 0.7815, 0.7838], ["O", 0.7574, 0.6775, 0.6638], ["O", 0.8486, 0.1822, 0.6142], ["O", 0.6802, 0.3283, 0.9665]]}, "structure_after_r2scan": {"lattice_angstrom": [[9.228, 5.328, 0.0], [-9.228, 5.328, 0.0], [0.0, 0.0, 47.277]], "sites_fractional": [["Si", 0.0031, 0.5039, 0.5801], ["Si", 0.1671, 0.8301, 0.5813], ["Si", 0.0016, 0.0035, 0.5793], ["Si", 0.1668, 0.3367, 0.5771], ["Si", 0.331, 0.6657, 0.58], ["Si", 0.3292, 0.1663, 0.5801], ["Si", 0.5033, 0.5045, 0.5793], ["Si", 0.6709, 0.8391, 0.5802], ["Si", 0.4966, 0.0024, 0.5807], ["Si", 0.6695, 0.3333, 0.58], ["Si", 0.8318, 0.6703, 0.5794], ["Si", 0.8331, 0.1707, 0.5788], ["C", 0.1672, 0.6675, 0.5659], ["C", 0.3306, 0.9999, 0.5671], ["C", 0.1655, 0.1687, 0.5654], ["C", 0.3353, 0.502, 0.566], ["C", 0.5008, 0.8351, 0.5682], ["C", 0.5009, 0.3343, 0.5677], ["C", 0.6675, 0.6716, 0.5659], ["C", 0.8347, 0.0036, 0.5665], ["C", 0.6653, 0.1657, 0.5662], ["C", 0.8353, 0.5037, 0.5673], ["C", 0.0021, 0.8359, 0.5676], ["C", 0.999, 0.3363, 0.566], ["Si", 0.1666, 0.6668, 0.5264], ["Si", 0.3325, 0.9996, 0.5269], ["Si", 0.1663, 0.1665, 0.526], ["Si", 0.3339, 0.5005, 0.5262], ["Si", 0.5002, 0.8335, 0.5271], ["Si", 0.5, 0.3332, 0.527], ["Si", 0.6666, 0.6677, 0.5262], ["Si", 0.8333, 0.0004, 0.5263], ["Si", 0.666, 0.166, 0.5264], ["Si", 0.834, 0.5008, 0.5268], ["Si", 0.001, 0.8339, 0.5269], ["Si", 0.9994, 0.334, 0.5261], ["C", 0.1667, 0.5, 0.5132], ["C", 0.3333, 0.8333, 0.5132], ["C", 0.1667, 1.0, 0.5132], ["C", 0.3333, 0.3333, 0.5132], ["C", 0.5, 0.6667, 0.5132], ["C", 0.5, 0.1667, 0.5132], ["C", 0.6667, 0.5, 0.5132], ["C", 0.8333, 0.8333, 0.5132], ["C", 0.6667, 1.0, 0.5132], ["C", 0.8333, 0.3333, 0.5132], ["C", 0.0, 0.6667, 0.5132], ["C", 0.0, 0.1667, 0.5132], ["Si", 0.1667, 0.5, 0.4731], ["Si", 0.3333, 0.8333, 0.4731], ["Si", 0.1667, 1.0, 0.4731], ["Si", 0.3333, 0.3333, 0.4731], ["Si", 0.5, 0.6667, 0.4731], ["Si", 0.5, 0.1667, 0.4731], ["Si", 0.6667, 0.5, 0.4731], ["Si", 0.8333, 0.8333, 0.4731], ["Si", 0.6667, 1.0, 0.4731], ["Si", 0.8333, 0.3333, 0.4731], ["Si", 0.0, 0.6667, 0.4731], ["Si", 0.0, 0.1667, 0.4731], ["C", 0.1667, 0.6667, 0.4598], ["C", 0.3333, 0.0, 0.4598], ["C", 0.1667, 0.1667, 0.4598], ["C", 0.3333, 0.5, 0.4598], ["C", 0.5, 0.8333, 0.4598], ["C", 0.5, 0.3333, 0.4598], ["C", 0.6667, 0.6667, 0.4598], ["C", 0.8333, 0.0, 0.4598], ["C", 0.6667, 0.1667, 0.4598], ["C", 0.8333, 0.5, 0.4598], ["C", 0.0, 0.8333, 0.4598], ["C", 0.0, 0.3333, 0.4598], ["Si", 0.1667, 0.6667, 0.4199], ["Si", 0.3333, 0.0, 0.4199], ["Si", 0.1667, 0.1667, 0.4199], ["Si", 0.3333, 0.5, 0.4199], ["Si", 0.5, 0.8333, 0.4199], ["Si", 0.5, 0.3333, 0.4199], ["Si", 0.6667, 0.6667, 0.4199], ["Si", 0.8333, 0.0, 0.4199], ["Si", 0.6667, 0.1667, 0.4199], ["Si", 0.8333, 0.5, 0.4199], ["Si", 0.0, 0.8333, 0.4199], ["Si", 0.0, 0.3333, 0.4199], ["C", 1.0, 0.5, 0.4067], ["C", 0.1667, 0.8333, 0.4067], ["C", 0.0, 0.0, 0.4067], ["C", 0.1667, 0.3333, 0.4067], ["C", 0.3333, 0.6667, 0.4067], ["C", 0.3333, 0.1667, 0.4067], ["C", 0.5, 0.5, 0.4067], ["C", 0.6667, 0.8333, 0.4067], ["C", 0.5, 1.0, 0.4067], ["C", 0.6667, 0.3333, 0.4067], ["C", 0.8333, 0.6667, 0.4067], ["C", 0.8333, 0.1667, 0.4067], ["Si", 1.0, 0.5, 0.3666], ["Si", 0.1667, 0.8333, 0.3666], ["Si", 0.0, 0.0, 0.3666], ["Si", 0.1667, 0.3333, 0.3666], ["Si", 0.3333, 0.6667, 0.3666], ["Si", 0.3333, 0.1667, 0.3666], ["Si", 0.5, 0.5, 0.3666], ["Si", 0.6667, 0.8333, 0.3666], ["Si", 0.5, 1.0, 0.3666], ["Si", 0.6667, 0.3333, 0.3666], ["Si", 0.8333, 0.6667, 0.3666], ["Si", 0.8333, 0.1667, 0.3666], ["C", 0.1667, 0.6667, 0.3533], ["C", 0.3333, 0.0, 0.3533], ["C", 0.1667, 0.1667, 0.3533], ["C", 0.3333, 0.5, 0.3533], ["C", 0.5, 0.8333, 0.3533], ["C", 0.5, 0.3333, 0.3533], ["C", 0.6667, 0.6667, 0.3533], ["C", 0.8333, 0.0, 0.3533], ["C", 0.6667, 0.1667, 0.3533], ["C", 0.8333, 0.5, 0.3533], ["C", 0.0, 0.8333, 0.3533], ["C", 0.0, 0.3333, 0.3533], ["H", 0.1667, 0.6667, 0.3306], ["H", 0.3333, 0.0, 0.3306], ["H", 0.1667, 0.1667, 0.3306], ["H", 0.3333, 0.5, 0.3306], ["H", 0.5, 0.8333, 0.3306], ["H", 0.5, 0.3333, 0.3306], ["H", 0.6667, 0.6667, 0.3306], ["H", 0.8333, 0.0, 0.3306], ["H", 0.6667, 0.1667, 0.3306], ["H", 0.8333, 0.5, 0.3306], ["H", 0.0, 0.8333, 0.3306], ["H", 0.0, 0.3333, 0.3306], ["Si", 0.996, 0.4989, 0.9987], ["Si", 0.1674, 0.8348, 0.9994], ["Si", 0.0009, 0.9971, 0.0001], ["Si", 0.1645, 0.3289, 0.9996], ["Si", 0.3308, 0.6619, 0.9994], ["Si", 0.3387, 0.1657, 0.9993], ["Si", 0.5025, 0.4955, 0.9992], ["Si", 0.662, 0.8311, 0.9996], ["Si", 0.4977, 0.9937, 0.0005], ["Si", 0.6686, 0.3308, 0.0019], ["Si", 0.8338, 0.6653, 0.0003], ["Si", 0.8302, 0.1637, 0.0004], ["C", 0.1649, 0.665, 0.0121], ["C", 0.3341, 0.9985, 0.0133], ["C", 0.169, 0.1639, 0.0127], ["C", 0.3334, 0.4958, 0.0121], ["C", 0.4972, 0.8291, 0.0138], ["C", 0.5016, 0.3311, 0.0138], ["C", 0.6666, 0.666, 0.0125], ["C", 0.8328, 0.998, 0.0126], ["C", 0.6651, 0.1621, 0.0135], ["C", 0.8325, 0.4992, 0.0139], ["C", 0.9998, 0.8316, 0.0132], ["C", 0.998, 0.3321, 0.0126], ["Si", 0.1662, 0.6663, 0.0525], ["Si", 0.3334, 0.9997, 0.0531], ["Si", 0.1675, 0.1661, 0.0529], ["Si", 0.3334, 0.4991, 0.0526], ["Si", 0.4992, 0.8323, 0.0533], ["Si", 0.4999, 0.333, 0.0534], ["Si", 0.6664, 0.6665, 0.0528], ["Si", 0.8332, 0.9996, 0.053], ["Si", 0.6664, 0.1655, 0.0535], ["Si", 0.8334, 0.5002, 0.0534], ["Si", 0.0001, 0.8332, 0.0531], ["Si", 0.9995, 0.3334, 0.0528], ["C", 0.1667, 0.5, 0.0665], ["C", 0.3333, 0.8333, 0.0665], ["C", 0.1667, 1.0, 0.0665], ["C", 0.3333, 0.3333, 0.0665], ["C", 0.5, 0.6667, 0.0665], ["C", 0.5, 0.1667, 0.0665], ["C", 0.6667, 0.5, 0.0665], ["C", 0.8333, 0.8333, 0.0665], ["C", 0.6667, 1.0, 0.0665], ["C", 0.8333, 0.3333, 0.0665], ["C", 0.0, 0.6667, 0.0665], ["C", 0.0, 0.1667, 0.0665], ["Si", 0.1667, 0.5, 0.1065], ["Si", 0.3333, 0.8333, 0.1065], ["Si", 0.1667, 1.0, 0.1065], ["Si", 0.3333, 0.3333, 0.1065], ["Si", 0.5, 0.6667, 0.1065], ["Si", 0.5, 0.1667, 0.1065], ["Si", 0.6667, 0.5, 0.1065], ["Si", 0.8333, 0.8333, 0.1065], ["Si", 0.6667, 1.0, 0.1065], ["Si", 0.8333, 0.3333, 0.1065], ["Si", 0.0, 0.6667, 0.1065], ["Si", 0.0, 0.1667, 0.1065], ["C", 0.1667, 0.6667, 0.1199], ["C", 0.3333, 0.0, 0.1199], ["C", 0.1667, 0.1667, 0.1199], ["C", 0.3333, 0.5, 0.1199], ["C", 0.5, 0.8333, 0.1199], ["C", 0.5, 0.3333, 0.1199], ["C", 0.6667, 0.6667, 0.1199], ["C", 0.8333, 0.0, 0.1199], ["C", 0.6667, 0.1667, 0.1199], ["C", 0.8333, 0.5, 0.1199], ["C", 0.0, 0.8333, 0.1199], ["C", 0.0, 0.3333, 0.1199], ["Si", 0.1667, 0.6667, 0.1598], ["Si", 0.3333, 0.0, 0.1598], ["Si", 0.1667, 0.1667, 0.1598], ["Si", 0.3333, 0.5, 0.1598], ["Si", 0.5, 0.8333, 0.1598], ["Si", 0.5, 0.3333, 0.1598], ["Si", 0.6667, 0.6667, 0.1598], ["Si", 0.8333, 0.0, 0.1598], ["Si", 0.6667, 0.1667, 0.1598], ["Si", 0.8333, 0.5, 0.1598], ["Si", 0.0, 0.8333, 0.1598], ["Si", 0.0, 0.3333, 0.1598], ["C", 1.0, 0.5, 0.173], ["C", 0.1667, 0.8333, 0.173], ["C", 0.0, 0.0, 0.173], ["C", 0.1667, 0.3333, 0.173], ["C", 0.3333, 0.6667, 0.173], ["C", 0.3333, 0.1667, 0.173], ["C", 0.5, 0.5, 0.173], ["C", 0.6667, 0.8333, 0.173], ["C", 0.5, 1.0, 0.173], ["C", 0.6667, 0.3333, 0.173], ["C", 0.8333, 0.6667, 0.173], ["C", 0.8333, 0.1667, 0.173], ["Si", 1.0, 0.5, 0.213], ["Si", 0.1667, 0.8333, 0.213], ["Si", 0.0, 0.0, 0.213], ["Si", 0.1667, 0.3333, 0.213], ["Si", 0.3333, 0.6667, 0.213], ["Si", 0.3333, 0.1667, 0.213], ["Si", 0.5, 0.5, 0.213], ["Si", 0.6667, 0.8333, 0.213], ["Si", 0.5, 1.0, 0.213], ["Si", 0.6667, 0.3333, 0.213], ["Si", 0.8333, 0.6667, 0.213], ["Si", 0.8333, 0.1667, 0.213], ["C", 0.1667, 0.6667, 0.2264], ["C", 0.3333, 0.0, 0.2264], ["C", 0.1667, 0.1667, 0.2264], ["C", 0.3333, 0.5, 0.2264], ["C", 0.5, 0.8333, 0.2264], ["C", 0.5, 0.3333, 0.2264], ["C", 0.6667, 0.6667, 0.2264], ["C", 0.8333, 0.0, 0.2264], ["C", 0.6667, 0.1667, 0.2264], ["C", 0.8333, 0.5, 0.2264], ["C", 0.0, 0.8333, 0.2264], ["C", 0.0, 0.3333, 0.2264], ["H", 0.1667, 0.6667, 0.249], ["H", 0.3333, 0.0, 0.249], ["H", 0.1667, 0.1667, 0.249], ["H", 0.3333, 0.5, 0.249], ["H", 0.5, 0.8333, 0.249], ["H", 0.5, 0.3333, 0.249], ["H", 0.6667, 0.6667, 0.249], ["H", 0.8333, 0.0, 0.249], ["H", 0.6667, 0.1667, 0.249], ["H", 0.8333, 0.5, 0.249], ["H", 0.0, 0.8333, 0.249], ["H", 0.0, 0.3333, 0.249], ["Zn", 0.5363, 0.896, 0.8327], ["O", 0.0839, 0.7397, 0.6686], ["O", 0.1602, 0.1877, 0.8287], ["O", 0.5149, 0.5297, 0.6138], ["Al", 0.0275, 0.8382, 0.7725], ["O", 0.7739, 0.0082, 0.7265], ["Al", 0.4194, 0.2624, 0.672], ["O", 0.5958, 0.6754, 0.7398], ["O", 0.7172, 0.6256, 0.8729], ["O", 0.5196, 0.4825, 0.9649], ["Al", 0.1841, 0.9244, 0.6833], ["Zn", 0.0272, 0.6728, 0.7134], ["Zn", 0.9351, 0.7196, 0.6452], ["O", 0.8133, 0.6806, 0.6136], ["Zn", 0.1833, 0.6636, 0.9224], ["O", 0.9748, 0.4987, 0.9647], ["O", 0.3128, 0.6506, 0.6143], ["O", 0.3841, 0.4781, 0.8379], ["Zn", 0.2205, 0.1761, 0.9173], ["Al", 0.6892, 0.0336, 0.6945], ["O", 0.0384, 0.1808, 0.9158], ["O", 0.405, 0.3503, 0.9151], ["O", 0.161, 0.3359, 0.6123], ["O", 0.6157, 0.0829, 0.6636], ["O", 0.1713, 0.8595, 0.9651], ["O", 0.3439, 0.7773, 0.8222], ["Zn", 0.9207, 0.185, 0.7423], ["O", 0.9455, 0.7247, 0.7437], ["Al", 0.0402, 0.8534, 0.9377], ["O", 0.4383, 0.8575, 0.7579], ["Al", 0.7486, 0.0927, 0.7946], ["O", 0.1425, 0.3069, 0.9656], ["Al", 0.99, 0.0989, 0.6846], ["O", 0.8754, 0.8287, 0.9195], ["O", 0.5355, 0.8656, 0.7062], ["Al", 0.0681, 0.133, 0.7951], ["O", 0.6422, 0.4008, 0.7567], ["O", 0.0745, 0.9998, 0.6812], ["O", 0.2283, 0.8823, 0.7162], ["O", 0.6435, 0.8281, 0.965], ["O", 0.8505, 0.3043, 0.9164], ["Al", 0.6099, 0.8571, 0.7429], ["O", 0.8254, 0.1573, 0.9641], ["O", 0.6031, 0.3345, 0.6634], ["O", 0.6937, 0.4711, 0.9244], ["O", 0.1695, 0.4865, 0.9072], ["O", 0.1601, 0.4954, 0.659], ["Al", 0.1699, 0.1878, 0.6317], ["O", 0.0362, 0.4885, 0.7122], ["Al", 0.4561, 0.5156, 0.7238], ["Al", 0.0067, 0.3186, 0.9], ["Al", 0.6487, 0.679, 0.6351], ["O", 0.489, 0.0087, 0.6148], ["O", 0.2034, 0.8421, 0.7745], ["Al", 0.8494, 0.0293, 0.6336], ["O", 0.6374, 0.7925, 0.8313], ["O", 0.0204, 0.5016, 0.6154], ["Al", 0.66, 0.2481, 0.7458], ["O", 0.4259, 0.263, 0.802], ["Al", 0.3353, 0.9422, 0.7461], ["O", 0.2038, 0.994, 0.9204], ["Al", 0.0117, 0.3505, 0.6364], ["Al", 0.4305, 0.7251, 0.6828], ["Al", 0.354, 0.3013, 0.8328], ["Al", 0.8481, 0.7983, 0.8843], ["Zn", 0.3442, 0.499, 0.6383], ["O", 0.9277, 0.9396, 0.861], ["O", 0.9845, 0.2578, 0.8647], ["Al", 0.3641, 0.003, 0.9391], ["O", 0.368, 0.173, 0.9646], ["Al", 0.4545, 0.2917, 0.7657], ["O", 0.7673, 0.2129, 0.7686], ["Al", 0.1514, 0.4396, 0.6953], ["Al", 0.4788, 0.8, 0.9444], ["Al", 0.989, 0.1152, 0.8501], ["Zn", 0.5708, 0.6155, 0.8513], ["Al", 0.7732, 0.8572, 0.8055], ["O", 0.6904, 0.9167, 0.7793], ["O", 0.6872, 0.3256, 0.6134], ["O", 0.0503, 0.2553, 0.7738], ["O", 0.7004, 0.8555, 0.6164], ["Zn", 0.7473, 0.6193, 0.7541], ["O", 0.3517, 0.067, 0.6684], ["O", 0.0213, 0.1921, 0.6514], ["O", 0.8557, 0.7659, 0.7919], ["O", 0.2393, 0.5758, 0.785], ["Zn", 0.2977, 0.578, 0.8242], ["O", 0.8108, 0.5129, 0.7031], ["Al", 0.8624, 0.3858, 0.6969], ["O", 0.8431, 0.6686, 0.9652], ["O", 0.0983, 0.0222, 0.7745], ["Zn", 0.2242, 0.4212, 0.7655], ["O", 0.4588, 0.1357, 0.7495], ["O", 0.4996, 0.4181, 0.6995], ["O", 0.7276, 0.2218, 0.7128], ["O", 0.3448, 0.7988, 0.6613], ["O", 0.5075, 0.6618, 0.6589], ["O", 0.161, 0.8031, 0.6157], ["O", 0.4963, 0.9826, 0.9655], ["O", 0.8698, 0.3386, 0.6612], ["Zn", 0.5487, 0.2082, 0.8291], ["Zn", 0.5894, 0.416, 0.8894], ["Al", 0.8698, 0.5434, 0.9416], ["O", 0.4851, 0.2952, 0.8557], ["Al", 0.6943, 0.2556, 0.6454], ["O", 0.3694, 0.3843, 0.7511], ["O", 0.3333, 0.5617, 0.7066], ["O", 0.533, 0.1694, 0.926], ["O", 0.6307, 0.0939, 0.8209], ["O", 0.3, 0.1602, 0.6138], ["Al", 0.5218, 0.332, 0.9443], ["Al", 0.1879, 0.6743, 0.6378], ["Al", 0.439, 0.9808, 0.6498], ["O", 0.3667, 0.847, 0.9228], ["Zn", 0.3486, 0.5021, 0.9209], ["O", 0.2968, 0.3054, 0.658], ["O", 0.0123, 0.6823, 0.9215], ["O", 0.8049, 0.9979, 0.6712], ["O", 0.3354, 0.6633, 0.965], ["O", 0.0543, 0.2535, 0.7069], ["Al", 0.7096, 0.2168, 0.9406], ["O", 0.0012, 0.0221, 0.6148], ["O", 0.5189, 0.6909, 0.9198], ["Zn", 0.6802, 0.6863, 0.9407], ["O", 0.9984, 0.0014, 0.9647], ["Al", 0.9893, 0.1555, 0.9512], ["O", 0.8891, 0.0598, 0.8135], ["Al", 0.6733, 0.5008, 0.6827], ["Al", 0.3056, 0.7616, 0.7854], ["O", 0.746, 0.6591, 0.6636], ["O", 0.8445, 0.1762, 0.6147], ["O", 0.6754, 0.3248, 0.9668]]}, "definitions": "The barrier for holes is the channel's valence edge less the insulator's, and that for electrons is the insulator's conduction edge less the channel's. By our own rule, the glass's valence edge passes over one filled level for every 20 anions, which in oxides usually puts it 0.2 to 0.7 eV under the highest, and with nitrogen can put it further. Its conduction edge passes over up to as many empty levels that are spread over fewer than ten atoms.", "run_times": ["r²SCAN and HSE06 on the channel's crystal (8 atoms): 8 s on 16 vCPUs (Intel Xeon).", "melt, quench and vibrations of the glass with PET-MAD, 6 runs (127 atoms): 2,725 to 2,866 s each on 4 vCPUs (AMD EPYC).", "r²SCAN relaxation of the glass in the DFT code, 6 runs (127 atoms): 168 to 658 s each on 16 vCPUs (AMD EPYC, Intel Xeon).", "levels of the glass in the DFT code, once with HSE06 and twice with dielectric-dependent PBE0, 6 runs (127 atoms): 252 to 1,050 s each on 16 vCPUs (AMD EPYC, Intel Xeon).", "melt and quench of the insulator on the channel with PET-MAD, 10 runs (300 atoms): 1,037 to 1,788 s each on 16 vCPUs (AMD EPYC, Intel Xeon).", "r²SCAN relaxation of the stack in the DFT code, 10 runs (396 atoms): 313 to 825 s each on 16 vCPUs (Intel Xeon)."]}